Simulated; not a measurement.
{"formula": "CdCl2", "space_group": "R-3m", "property": "Seebeck coefficient against doping and temperature", "of": {"carriers": "holes"}, "method": {"name": "Boltzmann equation at a constant relaxation time, on r²SCAN's bands with spin–orbit coupling and without rVV10", "program": "The DFT code and BoltzTraP2 26.3.1", "known_error": "In our only tests with gaps over 1 eV in r²SCAN, on three oxides and TiCoSb, whose gaps reach 2.2 eV, it fell short of all 14 measured coefficients, typically by a third."}, "notes": ["BoltzTraP2 interpolated the bands from 267 k-points that symmetry leaves distinct, and misses further points near the edges by about 1 meV.", "Each mass is that of one parabolic band with as many holes and the same conductivity or Seebeck coefficient.", "The values without an axis are for grains of all orientations side by side.", "While one sign of carrier conducts, the coefficient depends on how the relaxation time changes with energy, and not on its length. The second set of values has scattering in proportion to the density of states, which in doped crystals missed measurements by more, nearly always falling short, and sometimes had the wrong sign.", "Doping only moves the Fermi level in the static crystal's bands, which is crude at 10²¹ per cm³. Phonon drag and polarons are left out, and whether the crystal can be so doped or so heated isn't calculated.", "The remaining notes are on the crystal's structure and ground state.", "The gap of a halide in r²SCAN+rVV10 is typically 25 to 35% too narrow, by our tests."], "caution": "Some of these results are doubtful; see the notes after them.", "values": {"net_doping_per_cm3": [1e+18, 1e+19, 1e+20, 1e+21], "seebeck_coefficient_microvolt_per_K": {"300 K": [786, 588, 390, 195], "600 K": [858, 660, 461, 265], "900 K": [894, 696, 497, 299]}, "seebeck_coefficient_with_scattering_by_density_of_states_microvolt_per_K": {"300 K": [745, 547, 350, 163], "600 K": [823, 625, 427, 231], "900 K": [871, 673, 475, 279]}, "seebeck_coefficient_by_axis_microvolt_per_K": {"a": {"300 K": [792, 593, 395, 201], "600 K": [868, 670, 471, 275], "900 K": [904, 706, 508, 310]}, "c": {"300 K": [782, 584, 386, 190], "600 K": [848, 650, 452, 254], "900 K": [883, 684, 486, 288]}}, "conductivity_over_relaxation_time_1e18_per_ohm_m_s": {"300 K": [0.016, 0.16, 1.6, 15], "600 K": [0.013, 0.13, 1.3, 13], "900 K": [0.011, 0.11, 1.1, 11]}, "conductivity_over_relaxation_time_by_axis_1e18_per_ohm_m_s": {"a": {"300 K": [0.011, 0.11, 1.1, 11], "600 K": [0.0097, 0.097, 0.97, 9.5], "900 K": [0.0086, 0.086, 0.86, 8.5]}, "c": {"300 K": [0.026, 0.26, 2.6, 25], "600 K": [0.02, 0.2, 2.0, 19], "900 K": [0.016, 0.16, 1.6, 16]}}, "fermi_level_below_the_valence_band_top_eV": {"300 K": [-0.17, -0.11, -0.05, 0.01], "600 K": [-0.4, -0.28, -0.17, -0.04], "900 K": [-0.65, -0.47, -0.29, -0.11]}, "conductivity_mass_in_electron_masses": {"300 K": [1.8, 1.8, 1.8, 1.8], "600 K": [2.1, 2.1, 2.1, 2.2], "900 K": [2.5, 2.5, 2.5, 2.6]}, "seebeck_mass_in_electron_masses": {"300 K": [9.7, 9.7, 9.6, 9.2], "600 K": [8.4, 8.4, 8.4, 8.2], "900 K": [7.4, 7.4, 7.4, 7.3]}, "highest_power_factor_over_relaxation_time_1e10_W_per_m_K2_s": {"300 K": 59, "600 K": 90, "900 K": 98}, "doping_at_that_power_factor_per_cm3": {"300 K": 1e+21, "600 K": 1e+21, "900 K": 1e+21}, "seebeck_coefficient_at_that_power_factor_microvolt_per_K": {"300 K": 195, "600 K": 265, "900 K": 299}, "gap_of_these_bands_eV": 4.15}, "structure": {"cell": {"a": 3.833, "c": 17.45}, "sites": [["Cd", "3a", 0, 0, 0], ["Cl", "6c", 0, 0, 0.2511]], "relaxed_in": "r²SCAN+rVV10", "starting_structure": "a measured one from the Crystallography Open Database"}, "ground_state": {"method": "r²SCAN+rVV10", "program": "dft", "energy_above_hull_meV_per_atom": 0, "magnetic_order": "none"}, "notes_on_the_results": {"notes": ["The bands have a gap of 4.15 eV, against a gap of 4.16 eV without spin–orbit coupling.", "Within 0.3 eV of their top, the valence bands have maxima at the zone-boundary point k = (0, 0.5, 1) (3 valleys), at the zone-boundary point k = (0, 0, 1.5) (one valley, 0.09 eV lower), at the zone-boundary point k = (0, 0.5, 1) (3 valleys, 0.11 eV lower), at the zone-boundary point k = (0, 0, 1.5) (one valley, 0.13 eV lower) and further off at other points. Here k is in the reciprocal axes of the conventional cell. Valleys with a barrier of under 15 meV between them count as one.", "The highest power factor is sought among the dopings of 10¹⁷ to 10²¹ per cm³ that give the coefficient the carriers' own sign, and leave the Fermi level within 0.5 eV of the gap. At 300, 600 and 900 K it is still rising at one of those limits."]}, "run_times": {"this_property": ["r²SCAN single point, 2 runs (3 atoms): 4 s (196 k-points) and 5 s (500 k-points) on 4 vCPUs (AMD EPYC).", "r²SCAN single point with band energies, 2 runs (3 atoms, 196 k-points): 4 s (bands at 9 k-points) and 7 s (bands at 98 k-points) on 4 vCPUs (AMD EPYC).", "r²SCAN+SOC single point with band energies, 2 runs (3 atoms, 196 k-points): 7 s (bands at 22 k-points) and 10 s (bands at 58 k-points) on 4 vCPUs (AMD EPYC).", "r²SCAN+SOC single point with band energies (3 atoms, 196 k-points, bands at 227 k-points): 7 s on 16 vCPUs (AMD EPYC).", "BoltzTraP2, band interpolation and Boltzmann transport (3 atoms, 6 bands, 267 irreducible k-points): 10 s on 4 vCPUs (Intel Xeon).", "BoltzTraP2, band interpolation and search for valleys (3 atoms, 6 bands, 267 irreducible k-points): 5 s on 4 vCPUs (Intel Xeon).", "Together these used 5.3 vCPU-minutes."]}}